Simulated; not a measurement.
{"formula": "C10H11N3O2", "space_group": "P-1", "property": "refractive index and optical absorption", "method": {"name": "r²SCAN+rVV10 by independent particles, moved to HSE06's gap, without excitons, local fields, phonons or spin–orbit coupling", "program": "dft", "known_error": "In our tests on three crystals of molecules or rare-gas atoms the refractive index was 6 to 9% too high, partly because their relaxed cells are denser than the measured ones."}, "notes": ["Local fields, which are strong in a molecule or a molecular ion, would lower the index most along its bonds, and can halve the birefringence, though they hardly changed a carbonate's.", "The onsets rest on HSE06's gap, which is too narrow in such crystals, and leave out excitons, which lower a real edge and so take back much of that error, or reverse it. In our two tests, that gap lay 0.3 and 0.4 eV above the measured edge of absorption.", "Coordinates of k are in the reciprocal axes of the conventional cell."], "caution": "The crystal's structure or ground state is in some doubt; see the notes after the results.", "structure": {"cell": {"a": 4.167, "b": 11.225, "c": 11.642, "alpha": 114.96, "beta": 99.28, "gamma": 95.86}, "sites": [["C", "2i", 0.0064, 0.1808, 0.301], ["C", "2i", 0.0481, 0.216, 0.1988], ["C", "2i", 0.205, 0.1499, 0.1055], ["C", "2i", 0.2538, 0.1867, 0.0003], ["C", "2i", 0.3146, 0.717, 0.4209], ["C", "2i", 0.393, 0.7595, 0.3277], ["C", "2i", 0.397, 0.4412, 0.7837], ["C", "2i", 0.3893, 0.5921, 0.4067], ["C", "2i", 0.4689, 0.4839, 0.6916], ["C", "2i", 0.4654, 0.3204, 0.7729], ["H", "2i", 0.0505, 0.6974, 0.7995], ["H", "2i", 0.1007, 0.0942, 0.303], ["H", "2i", 0.1089, 0.8757, 0.5255], ["H", "2i", 0.1317, 0.1061, 0.9042], ["H", "2i", 0.1578, 0.2771, 0.0116], ["H", "2i", 0.3071, 0.065, 0.1071], ["H", "2i", 0.284, 0.5015, 0.8609], ["H", "2i", 0.3265, 0.5579, 0.4755], ["H", "2i", 0.4144, 0.5784, 0.6973], ["H", "2i", 0.4109, 0.2825, 0.8403], ["H", "2i", 0.5165, 0.2029, -0.0011], ["O", "2i", 0.176, 0.9503, 0.4109], ["O", "2i", 0.4362, 0.9217, 0.2568], ["N", "2i", 0.1401, 0.7474, 0.6113], ["N", "2i", 0.176, 0.7889, 0.5198], ["N", "2i", 0.333, 0.8831, 0.3316]], "relaxed_in": "r²SCAN+rVV10", "starting_structure": "a measured one from the Crystallography Open Database"}, "values": {"refractive_index_at_long_wavelengths": 2.01, "electronic_permittivity": 4.05, "refractive_index_at_589_nm": 2.56, "refractive_index_at_589_nm_by_polarisation": {"at 39° from a": 1.53, "at 27° from b": 2.19, "at 17° from c": 3.54}, "birefringence_at_long_wavelengths": 0.979, "birefringence_at_589_nm": 2.01, "abbe_number": null, "onset_of_direct_absorption_at_1_per_μm_eV": 2.24, "onset_above_band_gap_eV": 0.21, "onset_of_direct_absorption_at_10_per_μm_eV": 2.26, "direct_absorption_at_589_nm_per_μm": 0, "efficiency_of_an_ideal_solar_cell_0.5_μm_thick_by_direct_absorption_percent": 11.9}, "ground_state": {"method": "r²SCAN+rVV10", "program": "dft", "energy_above_hull_meV_per_atom": 362, "magnetic_order": "none"}, "notes_on_the_results": {"notes": ["Every transition is moved up by 0.64 eV, which makes the least direct gap 2.24 eV, as in HSE06. The band gap in HSE06 is 2.03 eV, and without phonons nothing is absorbed between the two.", "The transition across r²SCAN+rVV10's least direct gap, at a point near k = (0.4, 0.26, −0.52), is weak: its Kane energy 2|p|²/m is 0.41 eV, as a mean over polarisations. The first transition at that point whose mean Kane energy is 1 eV or more lies 1.48 eV higher. But absorption is strong just above that gap, so the transition across the least direct gap doesn't describe the edge.", "Some polarisation reaches 1 per μm at 2.24 eV, and at 2.35 eV all of them do, a spread of 0.11 eV. The first polarisation lies at 16° from c and the last at 39° from a, 90° apart.", "Up to 9 eV, the mean ε₂, smoothed by 0.1 eV, has 6 peaks, of which the lowest in energy and the most prominent are 6.3 at 2.4 eV, 5.8 at 4.0 eV, 3.4 at 5.2 eV and 1.9 at 6.5 eV.", "The mean index doesn't rise from 656 nm to 486, where it is 2.31 and 1.87, so it has no Abbe number.", "Sunlight (AM1.5G) offers 14.0 mA/cm² above the band gap of 2.03 eV, of which a film 500 nm thick on a mirror, with no reflection at its front, absorbs 7.5 by direct transitions. With only the radiative loss of a perfect absorber with that gap, a film's efficiency would be 11.9%.", "The remaining notes are on the crystal's structure and ground state.", "Its volume ends 9% smaller than in the measured structure from which it began. The calculation leaves out thermal and zero-point expansion.", "In our tests on crystals of molecules, so narrow a gap in r²SCAN+rVV10 was typically 25 to 40% narrower than HSE06's, which may itself be too narrow."]}, "run_times": {"this_property": ["HSE06 single point with band energies (52 atoms, 32 k-points, bands at 5 k-points): 47 s on 32 vCPUs (Intel Xeon).", "r²SCAN+rVV10 single point with independent-particle optics (52 atoms, 48 k-points, 198 bands, k·p interpolation between the k-points): 48 s on 16 vCPUs (Intel Xeon).", "r²SCAN+rVV10 single point with independent-particle optics (52 atoms, 48 k-points, 1 k-point for the optics, 67 empty bands): 48 s on 16 vCPUs (Intel Xeon).", "Together these used 51 vCPU-minutes."]}}